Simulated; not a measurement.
{"formula": "K6Mg2O5", "space_group": "C2/m", "property": "spin–orbit splittings at the band edges", "method": {"name": "r²SCAN with spin–orbit coupling", "program": "dft", "known_error": "In our tests on 11 semiconductors with no atom heavier than tellurium, r²SCAN's split-off energies were typically 5% under the measured ones (in Carrier and Wei, arXiv:cond-mat/0403409), while its gaps are usually too narrow, and its spin splittings have had only one test against measurement (Sakano et al., arXiv:1205.3005)."}, "notes": ["The bands, and so the gap, were made self-consistent with spin–orbit coupling, with no atom moved.", "The crystal has an inversion, which with time reversal keeps every level twofold, so no band's spins are split.", "The remaining notes are on the crystal's structure and ground state.", "The gap in r²SCAN is typically 20 to 30% too narrow, by our tests."], "structure": {"cell": {"a": 6.594, "b": 12.006, "c": 6.651, "beta": 94.36}, "sites": [["K", "4g", 0, 0.2343, 0], ["K", "4h", 0, 0.2284, 0.5], ["K", "4i", 0.3391, 0, 0.3256], ["Mg", "4i", 0.2092, 0, 0.8179], ["O", "2a", 0, 0, 0], ["O", "8j", 0.187, 0.3656, 0.2789]], "relaxed_in": "r²SCAN", "starting_structure": "a calculated one from the Open Quantum Materials Database"}, "values": {"r²SCAN_gap_without_the_coupling_eV": 2.24, "r²SCAN_gap_with_the_coupling_eV": 2.24, "valence_top_at": "Γ", "conduction_bottom_at": "Γ", "valence_spin_splitting_meV": 0, "valence_spin_splitting_coefficient_α_eV_Å": 0, "conduction_spin_splitting_meV": 0, "conduction_spin_splitting_coefficient_α_eV_Å": 0}, "ground_state": {"method": "r²SCAN", "program": "dft", "energy_above_hull_meV_per_atom": 86, "magnetic_order": "none"}, "notes_on_the_results": {"notes": ["Without the coupling, neither edge is a threefold level that lies clear of the other bands, so no split-off energy is given.", "The remaining notes are on the crystal's structure and ground state.", "The crystal's relaxation began in space group Cm with 13 atoms in the primitive cell, and ended within 0.03 Å of the higher symmetry of space group C2/m."]}, "run_times": {"this_property": ["r²SCAN+SOC single point with band energies (13 atoms, 36 k-points, with a search for the band edges over many further k-points): 22 s on 16 vCPUs (Intel Xeon)."]}}